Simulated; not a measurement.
{"formula": "Zn7Al2", "space_group": "P-31m", "property": "plasma frequency and Fermi velocity", "method": {"name": "r²SCAN", "program": "The DFT code and BoltzTraP2 26.3.1", "known_error": "In our tests on 28 metals, its plasma frequencies missed the measured ones by 13% in the median and were mostly too high, most of all in the magnets Fe and FeSn, at 1.7 and 2.6 times the measured."}, "notes": ["The sums over the Fermi surface are at 300 K, without spin–orbit coupling. The plasma frequency is Drude's, unscreened. All electrons are taken to have one mean free path λ, which isn't calculated. Correlations that make electrons heavier are left out."], "caution": "Some of these results are doubtful; see the notes after them.", "values": {"plasma_frequency_eV": 9.36, "rms_fermi_velocity_1e5_m_per_s": 13.4, "resistivity_times_mean_free_path_1e-16_ohm_m2": 7.99, "lowest_plasma_frequency_eV": 8.67, "highest_plasma_frequency_eV": 9.68, "resistivity_times_mean_free_path_along_best_axis_1e-16_ohm_m2": 7.64, "resistivity_times_mean_free_path_along_worst_axis_1e-16_ohm_m2": 8.8}, "structure": {"cell": {"a": 4.824, "c": 6.6}, "sites": [["Zn", "1a", 0, 0, 0], ["Zn", "6k", 0.3325, 0, 0.3365], ["Al", "2c", "1/3", "2/3", 0]], "relaxed_in": "r²SCAN", "starting_structure": "a calculated one from the Alexandria database"}, "ground_state": {"method": "r²SCAN", "program": "dft", "energy_above_hull_meV_per_atom": 33, "magnetic_order": "none"}, "notes_on_the_results": {"notes": ["The plasma frequency is 9.68 eV in the ab plane and 8.67 along c, with a root mean square of 9.36. On their own k-mesh, these sums have 0.27 states per eV and atom at the Fermi level.", "The resistivity times λ is 7.64 × 10⁻¹⁶ Ω m² in the ab plane and 8.80 along c, with a harmonic mean of 7.99.", "A check of the slopes at some points suggests that the interpolation makes the plasma frequency about 5% too low."]}, "run_times": {"this_property": ["r²SCAN single point with band energies (9 atoms, 384 k-points, bands at 80 k-points): 16 s on 4 vCPUs (AMD EPYC).", "r²SCAN single point with band energies, 23 runs (9 atoms, 384 k-points): from 7 s (bands at 185 k-points) to 17 s (bands at 982 k-points) on 16 vCPUs (AMD EPYC), summing to 4.9 min.", "BoltzTraP2, band interpolation and Boltzmann transport, 4 runs (9 atoms): from 20 s (9 bands, 80 irreducible k-points) to 34 s (10 bands, 1,233 irreducible k-points) on 4 vCPUs (AMD EPYC), summing to 1.7 min.", "BoltzTraP2, band interpolation and Boltzmann transport, 2 runs (9 atoms, 10 bands): 51 s (3,456 irreducible k-points) and 7.5 min (9,826 irreducible k-points) on 32 vCPUs (AMD EPYC).", "Together these used 5.9 vCPU-hours."]}}